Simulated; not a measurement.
{"formula": "MnV3Sb2(PO4)6", "space_group": "P1", "property": "magnetic ground state among collinear orders", "method": {"name": "r²SCAN+U (U = 1.7 eV on Mn and 1 eV on V)", "program": "dft", "known_error": "On oxides and halides with a U in our tests, it told rightly whether a magnet has a net moment or is an antiferromagnet in 158 of 184, missed measured ordered moments by 0.3 μB on average, and gave an order to 10 of 11 that really have none. Its competing phases and elements may have used any of our builds. Put on one zero, their energies agreed within 0.13 meV per atom in nine of ten, but about one magnetic run in fifty ended in another state."}, "notes": ["The moments are spins alone, and a site's is that within a sphere whose radius is about 0.4 of its atom's shortest bond.", "A label such as V1 counts that element's sites, in the structure's order.", "The values with spin–orbit coupling rest on a further run, with no atom moved and the spins started along c. All the others leave it out.", "In our tests on oxides, the gap in r²SCAN with a U missed measured ones by 0.5 eV on average, and was about as often too wide as too narrow.", "With a U, an order of the d orbitals can distort a crystal far more than it really does."], "caution": "Some of these results are doubtful; see the notes after them.", "values": {"magnetic_order": "ferromagnetic", "kind_of_order_is_decided_in_this_method": true, "net_moment_μB_per_formula_unit": 10.0, "magnetisation_T": 0.25, "site_moments_μB": {"Mn": 4.1, "V1": 1.54, "V3": 0.86, "V2": 1.53}, "with_spin_orbit": {"sizes_of_spin_moments_μB": {"Mn": 4.1, "V": {"from": 0.86, "to": 1.54}}, "net_spin_moment_μB_per_formula_unit": 10.0}, "without_it_on_the_same_k_points": {"sizes_of_spin_moments_μB": {"Mn": 4.1, "V": {"from": 0.86, "to": 1.54}}, "net_spin_moment_μB_per_formula_unit": 10.0}, "list_of_orders": [{"order": "parallel spins", "energy_meV_per_magnetic_atom": 0}, {"order": "spins opposed in none of the Mn–V1 pairs at 4.36 Å, all of the V2–V3 pairs at 4.47 Å, all of the Mn–V2 pairs at 4.94 Å and all at 4.98 Å", "energy_meV_per_magnetic_atom": 1.5}, {"order": "spins opposed in all of the Mn–V1 pairs at 4.36 Å, none of the V2–V3 pairs at 4.47 Å, none of the Mn–V2 pairs at 4.94 Å and none at 4.98 Å", "energy_meV_per_magnetic_atom": 1.8}, {"order": "Mn opposed to V (spins opposed in all of the Mn–V1 pairs at 4.36 Å, none of the V2–V3 pairs at 4.47 Å, all of the Mn–V2 pairs at 4.94 Å and all at 4.98 Å)", "energy_meV_per_magnetic_atom": 4.2}]}, "structure": {"cell": {"a": 8.521, "b": 8.526, "c": 8.989, "alpha": 90.22, "beta": 118.18, "gamma": 119.86}, "sites": [["Mn", "1a", 0, 0, 0], ["V", "1a", 0.3851, 0.1956, 0.5792], ["V", "1a", 0.3881, 0.6962, 0.0834], ["V", "1a", 0.993, 0.4982, 0.4897], ["Sb", "1a", 0.7212, 0.8593, 0.5813], ["Sb", "1a", 0.7321, 0.3674, 0.0944], ["P", "1a", 0.1733, 0.7951, 0.2659], ["P", "1a", 0.1836, 0.8846, 0.7711], ["P", "1a", 0.4688, 0.5899, 0.7691], ["P", "1a", 0.4737, 0.3834, 0.2668], ["P", "1a", 0.8833, 0.2991, 0.7653], ["P", "1a", 0.8886, 0.0948, 0.2712], ["O", "1a", 0.0412, 0.592, 0.2923], ["O", "1a", 0.0668, 0.7227, 0.6002], ["O", "1a", 0.0766, 0.4596, 0.932], ["O", "1a", 0.0987, 0.1544, 0.441], ["O", "1a", 0.2554, 0.5363, 0.5974], ["O", "1a", 0.2809, 0.9494, 0.4314], ["O", "1a", 0.3129, 0.855, 0.939], ["O", "1a", 0.3142, 0.2115, 0.1024], ["O", "1a", 0.3174, 0.0734, 0.7539], ["O", "1a", 0.3446, 0.7956, 0.2519], ["O", "1a", 0.4583, 0.5531, 0.2447], ["O", "1a", 0.4754, 0.6307, 0.9356], ["O", "1a", 0.491, 0.3499, 0.4367], ["O", "1a", 0.5053, 0.4364, 0.7544], ["O", "1a", 0.6447, 0.7795, 0.7654], ["O", "1a", 0.6735, 0.2413, 0.7442], ["O", "1a", 0.7021, 0.4526, 0.2903], ["O", "1a", 0.7048, 0.9121, 0.2582], ["O", "1a", 0.8443, 0.2557, 0.2921], ["O", "1a", 0.8757, 0.3437, 0.5948], ["O", "1a", 0.891, 0.1013, 0.1042], ["O", "1a", 0.8962, 0.1205, 0.7614], ["O", "1a", 0.9872, 0.8673, 0.7659], ["O", "1a", 0.9956, 0.7833, 0.0969]], "relaxed_in": "r²SCAN+U (U = 1.7 eV on Mn and 1 eV on V)", "starting_structure": "a calculated one from the Materials Project"}, "ground_state": {"method": "r²SCAN+U", "program": "dft", "energy_above_hull_meV_per_atom": 63}, "notes_on_the_results": {"notes": ["By their coarse meshes of k-points, the list's energies can be several meV off.", "The crystal's relaxation began in space group R3 with 36 atoms in the primitive cell, and didn't keep that symmetry.", "This is the lowest state found from 64 collinear starts. The list's distances and energies, per Mn or V atom, are from rougher runs with fewer k-points, on the structure relaxed from parallel spins. The list leaves out further states, from +2.1 up.", "The electrons with a U may settle in several states, and this is the lowest that a search found in this cell. The orbitals with a U have less symmetry than the starting structure, and the atoms were free to follow. A run that starts from free atoms' orbitals, with high parallel spins, ends instead in a metal. That lies 15 meV per atom above the lowest state that a search of the orbitals finds, with both on a starting guess that a learned potential had relaxed and DFT hadn't."]}}